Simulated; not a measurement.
{"material": "AlN with Be on 12.5% of the cation sites and Zr on 12.5% of the cation sites, stress-free", "series": ["AlN with 6 X on cation sites and 6 Zr on cation sites, in a cell of 48 formula units, stress-free: the element X changes", "AlN with 6 Be on cation sites and 6 X on cation sites, in a cell of 48 formula units, stress-free: the element X changes", "AlN with n Be on cation sites and n Zr on cation sites, in a cell of 48 formula units, stress-free: the number n changes"], "method": "Plane-wave PAW DFT in our DFT code, with static nuclei, in a neutral periodic cell of 48 formula units, Al36Be6Zr6N48. Structures were searched with the learned potential PET-MAD, which also proposed the steps, and relaxed on r²SCAN+rVV10's forces at the k-point (¼, ¼, ¼). Values in r²SCAN, PBEsol and LDA are each relaxed again in that functional, on its own lattice, and HSE06's are single points on the r²SCAN+rVV10 structures. Energies, gaps and charges are taken on four k-points that include Γ, after a search for lower electronic states, which also tries spin in the main method, and in the others if the gap is narrow. A gap is between the last filled and the first empty level there, a defect's included. The smooth cutoff is centred at 570 eV, or 510 eV in HSE06. The cell's size and c/a are free, and it keeps its hexagonal shape. The cations are in one fixed quasi-random arrangement. Coordinations are Hoppe's effective ones, with their weighted bond lengths. The dopants' and vacancies' sites aren't searched again in the reversed state, so it can differ in energy. Uniform reversal is a climbing elastic band on which the columns of atoms along c are held in step. The atoms are otherwise free. A barrier is its top over the starting state. That top wasn't tested for a second unstable direction, so a lower way may lie beside it. The polarisation is half the charge that a reversal moves along c, by Berry phases. Those phases, and the images' and the reversed state's energies, are at (¼, ¼, ¼). The steepest slope is the field along c at which the band's own path would run downhill throughout. Nothing is relaxed in a field, so it only estimates the intrinsic coercive field. Real films switch by nuclei and moving walls, at lower fields. The free path holds no atoms, and its barrier depends on the cell's size. It was searched with PET-MAD, on which its way between the saddles rests. The other methods have only the saddle that is highest in the main one.", "known_errors": ["The checks against measurements give mean differences, for r²SCAN+rVV10 unless another method is named. Our marks were set beforehand. A value's is in brackets, and changes between compositions or stresses have to be within 50% of their size, with 80% going the right way.", "The polarisation, against the remanent one of AlScN, AlBN, AlYN, AlGdN, GaScN and ZnMgO films: 7% off on 15 values (mark 10%); the changes are 37% off; 6 of 6 go the right way. This met our marks.", "The steepest slope of a uniform reversal's energy against its polarisation, in stress-free cells, against alloy films' coercive fields: 4.0 times as large on 9 values (mark 50%). This missed our marks. In clamped AlScN it's 6 times. Films switch by nuclei and moving walls.", "That slope's relative changes, against those of coercive fields: the changes are 39% off; 12 of 14 go the right way. This met our marks.", "Barriers have no measured values. Other dopants weren't checked, nor the effects of vacancies.", "VASP's r²SCAN+rVV10 differs by 1% on 6 barriers (of 228 meV per formula unit on average).", "In undoped crystals, on 24 barriers (of 409 meV per formula unit on average), the differences from the RPA are 3% for r²SCAN+rVV10, 4% for r²SCAN, 8% for PBEsol, 4% for LDA and 2% for HSE06.", "The free path is searched twice, the second time harder, and the lower sound one is kept. ", "Our DFT code warns that the Berry phases' mesh is coarse, but 2×2×4 k-points changed 7 polarisations by 0.2% at most.", "Another quasi-random arrangement of the dopants changed 12 uniform barriers by 4% on average, and 19 meV per formula unit at most."], "starting_state": {"r²SCAN+rVV10": {"a_A": 3.157, "c_A": 4.925, "c_over_a": 1.56, "mean_u": 0.3907, "least_and_most_buckling_of_a_column_A": [0.22, 0.7], "volume_per_cation_site_A3": 21.25, "by_element": {"Al": {"coordination": 4.0, "bond_A": 1.893, "bader_charge_e": 2.5}, "Zr": {"coordination": 4.1, "bond_A": 2.057, "bader_charge_e": 2.3}, "Be": {"coordination": 3.6, "bond_A": 1.816, "bader_charge_e": 1.73}, "N": {"coordination": 3.9, "bond_A": 1.899, "bader_charge_e": -2.38}}}, "gap_eV": {"r²SCAN+rVV10": 2.59, "HSE06": 3.38}}, "uniform_reversal": {"by the layered hexagonal structure": {"motion": "Each buckled layer flattens, and buckles the other way.", "barrier_meV_per_formula_unit": {"r²SCAN+rVV10": 173.9, "r²SCAN": 181.5, "PBEsol": 139.0, "LDA": 138.5, "HSE06": 168.4}, "polarisation_uC_per_cm2": {"r²SCAN+rVV10": 120.3, "r²SCAN": 120.1, "PBEsol": 119.8, "LDA": 121.3}, "steepest_slope_as_a_field_there_and_back_MV_per_cm": {"r²SCAN+rVV10": [21.0, 21.1], "r²SCAN": [21.7, 22.2], "PBEsol": [16.9, 17.1], "LDA": [17.2, 17.3]}, "reversed_state's_energy_meV_per_formula_unit": {"r²SCAN+rVV10": -3.5, "r²SCAN": -3.6, "PBEsol": -2.5, "LDA": -2.4}, "r²SCAN+rVV10": {"anions'_mean_travel_against_the_cations_A": 1.082, "effective_charge_of_an_anion_over_that_travel_e": -2.95, "images": {"charge_switched_uC_per_cm2": [0.0, 8.2, 19.3, 34.3, 54.8, 82.9, 116.1, 156.2, 185.9, 207.3, 222.2, 232.9, 240.6], "energy_meV_per_formula_unit": [0.0, 10.8, 40.1, 80.6, 124.6, 161.1, 173.8, 158.0, 120.7, 76.0, 36.0, 7.5, -3.5], "largest_force_left_eV_per_A": 0.07}}, "top": {"r²SCAN+rVV10": {"a_A": 3.308, "c_A": 4.292, "c_over_a": 1.297, "mean_u": 0.4969, "least_and_most_buckling_of_a_column_A": [-0.01, 0.06], "volume_per_cation_site_A3": 20.34, "by_element": {"Al": {"coordination": 4.3, "bond_A": 1.937, "bader_charge_e": 2.52}, "Zr": {"coordination": 4.6, "bond_A": 2.076, "bader_charge_e": 2.3}, "Be": {"coordination": 3.5, "bond_A": 1.846, "bader_charge_e": 1.74}, "N": {"coordination": 4.2, "bond_A": 1.942, "bader_charge_e": -2.39}}}, "gap_eV": {"r²SCAN+rVV10": 1.46, "HSE06": 2.22}}}}, "lowest_free_path_found": {"search": "PET-MAD relaxed 10 paths, towards 1 reversed state. The one that was kept, by its r²SCAN+rVV10 top, began as the route by the layered hexagonal structure, taken by single columns. It has 18 high summits in PET-MAD, of which r²SCAN+rVV10 refined 1.", "barrier_meV_per_formula_unit": {"r²SCAN+rVV10": 55.5, "r²SCAN": 52.5, "PBEsol": 56.4, "LDA": 58.3, "HSE06": 53.0}, "r²SCAN+rVV10": {"barrier_eV_per_cell": 2.66, "barrier_over_the_lowest_uniform_one": 0.32, "columns_at_the_top": {"under a fifth of the way": 5, "on their way": 2, "over four fifths of the way": 17}}, "top": {"r²SCAN+rVV10": {"a_A": 3.166, "c_A": 4.97, "c_over_a": 1.57, "mean_u": 0.556, "least_and_most_buckling_of_a_column_A": [-0.67, 0.69], "volume_per_cation_site_A3": 21.56, "by_element": {"Al": {"coordination": 3.9, "bond_A": 1.888, "bader_charge_e": 2.5}, "Zr": {"coordination": 4.1, "bond_A": 2.072, "bader_charge_e": 2.31}, "Be": {"coordination": 3.5, "bond_A": 1.787, "bader_charge_e": 1.73}, "N": {"coordination": 3.8, "bond_A": 1.891, "bader_charge_e": -2.38}}}, "gap_eV": {"r²SCAN+rVV10": 2.28, "HSE06": 3.06}}}, "changes": {"from": "AlN, stress-free", "the barrier to uniform reversal by the layered hexagonal structure, in meV per formula unit": {"r²SCAN+rVV10": -52.3, "r²SCAN": -53.3, "PBEsol": -55.5, "LDA": -55.6, "HSE06": -55.2, "methods_agree_on_the_sign": "yes"}, "the barrier on the lowest free path found, in meV per formula unit": {"r²SCAN+rVV10": -39.5, "r²SCAN": -38.9, "PBEsol": -36.1, "LDA": -37.7, "HSE06": -39.0, "methods_agree_on_the_sign": "yes"}, "the polarisation that reverses by the layered hexagonal structure, in μC/cm²": {"r²SCAN+rVV10": -14.7, "r²SCAN": -14.6, "PBEsol": -14.0, "LDA": -14.7, "methods_agree_on_the_sign": "yes"}}, "r²SCAN+rVV10_structure_at_the_top_by_the_layered_hexagonal_structure": {"cell_A": [[9.925, 0.0, 0.0], [0.0, 11.46, 0.0], [0.0, 0.0, 8.583]], "fractional_positions": {"Al": "0.9982 0.0028 0.9701; 0.1662 0.2418 0.9680; 0.0031 0.1624 0.2240; 0.1678 0.4094 0.2151; 0.9960 0.9988 0.4759; 0.1678 0.2419 0.4814; 0.0035 0.1645 0.7231; 0.1678 0.4081 0.7363; 0.0008 0.4994 0.9611; 0.0020 0.6699 0.2314; 0.1713 0.9295 0.2405; 0.0014 0.4981 0.4867; 0.1654 0.7584 0.4831; 0.9994 0.6651 0.7149; 0.1719 0.9315 0.7041; 0.3298 0.1588 0.2391; 0.4990 0.4052 0.2196; 0.5005 0.2431 0.4793; 0.3379 0.4981 0.9652; 0.5019 0.7632 0.9498; 0.4940 0.9336 0.2127; 0.4952 0.7664 0.4987; 0.4963 0.9323 0.7328; 0.8326 0.2388 0.9607; 0.6671 0.1562 0.2299; 0.6634 0.9954 0.4742; 0.8341 0.2434 0.4858; 0.6677 0.1605 0.7142; 0.8319 0.4125 0.7253; 0.6614 0.4998 0.9523; 0.8316 0.7544 0.9582; 0.8334 0.9225 0.2173; 0.6651 0.4968 0.4953; 0.8355 0.7546 0.4882; 0.6613 0.6672 0.7228; 0.8300 0.9221 0.7283", "Zr": "0.1659 0.7619 0.9559; 0.4958 0.2364 0.9613; 0.3346 0.6700 0.2236; 0.3376 0.4947 0.4961; 0.8355 0.4110 0.2215; 0.6676 0.6733 0.2250", "Be": "0.3249 0.0106 0.9463; 0.3463 0.0101 0.4998; 0.3243 0.1613 0.7083; 0.5055 0.4066 0.7293; 0.3397 0.6724 0.7233; 0.6669 0.9956 0.9702", "N": "0.0005 0.0007 0.2202; 0.1631 0.2483 0.2226; 0.9989 0.1645 0.4741; 0.1569 0.4085 0.4755; 0.9973 0.0010 0.7222; 0.1695 0.2451 0.7227; 0.9986 0.1671 0.9693; 0.1661 0.4145 0.9697; 0.0128 0.5063 0.2206; 0.1572 0.7608 0.2287; 0.0001 0.6646 0.4766; 0.1627 0.9207 0.4779; 0.0005 0.4977 0.7240; 0.1701 0.7496 0.7128; 0.9889 0.6628 0.9672; 0.1696 0.9337 0.9644; 0.3305 0.0012 0.2229; 0.5028 0.2415 0.2287; 0.3334 0.1660 0.4678; 0.5127 0.4086 0.4617; 0.3322 0.0130 0.7189; 0.5033 0.2536 0.7148; 0.3204 0.1568 0.9768; 0.5017 0.4198 0.9829; 0.3330 0.4884 0.2148; 0.5008 0.7700 0.2209; 0.3347 0.6761 0.4760; 0.4921 0.9246 0.4785; 0.3386 0.4969 0.7335; 0.4939 0.7517 0.7239; 0.3446 0.6660 0.9717; 0.5051 0.9259 0.9635; 0.6672 0.9961 0.2356; 0.8336 0.2359 0.2214; 0.6701 0.1652 0.4735; 0.8339 0.4157 0.4809; 0.6682 0.9993 0.7067; 0.8347 0.2478 0.7212; 0.6783 0.1481 0.9687; 0.8315 0.4132 0.9635; 0.6567 0.4956 0.2211; 0.8457 0.7563 0.2220; 0.6639 0.6675 0.4828; 0.8346 0.9147 0.4722; 0.6618 0.4962 0.7235; 0.8326 0.7497 0.7206; 0.6656 0.6682 0.9622; 0.8305 0.9174 0.9699"}}, "run_times": ["one route's r²SCAN+rVV10 relaxations and elastic bands in our DFT code, with starts and steps from PET-MAD (96 atoms): 665 s on 8 vCPUs (AMD EPYC 9755).", "a search for paths with PET-MAD, and its r²SCAN+rVV10 saddles in our DFT code, 2 runs (96 atoms): 2,932 to 7,131 s each on 16 vCPUs (AMD EPYC 9755, Intel Xeon Platinum 8488C).", "r²SCAN+rVV10 single points in our DFT code, with a search for lower electronic states and Bader charges (96 atoms): 656 s on 8 vCPUs (AMD EPYC 9755).", "the phases, bands and saddle relaxed again in r²SCAN, in our DFT code, with steps from PET-MAD (96 atoms): 632 s on 8 vCPUs (AMD EPYC 9755).", "r²SCAN single points in our DFT code, with a search for lower electronic states (96 atoms): 309 s on 8 vCPUs (AMD EPYC 9755).", "the phases, bands and saddle relaxed again in PBEsol, in our DFT code, with steps from PET-MAD (96 atoms): 474 s on 8 vCPUs (AMD EPYC 9755).", "PBEsol single points in our DFT code, with a search for lower electronic states (96 atoms): 53 s on 8 vCPUs (AMD EPYC 9755).", "the phases, bands and saddle relaxed again in LDA, in our DFT code, with steps from PET-MAD (96 atoms): 549 s on 8 vCPUs (Intel Xeon 6975P-C).", "LDA single points in our DFT code, with a search for lower electronic states (96 atoms): 57 s on 8 vCPUs (AMD EPYC 9755).", "HSE06 single points in our DFT code, with a search for lower electronic states (96 atoms): 33 s on one H100.", "r²SCAN+rVV10 single points in our DFT code, with a search for lower electronic states and Berry phases (96 atoms): 394 s on 8 vCPUs (AMD EPYC 9755).", "r²SCAN single points in our DFT code, with a search for lower electronic states and Berry phases (96 atoms): 361 s on 8 vCPUs (AMD EPYC 9755).", "PBEsol single points in our DFT code, with a search for lower electronic states and Berry phases (96 atoms): 98 s on 8 vCPUs (AMD EPYC 9755).", "LDA single points in our DFT code, with a search for lower electronic states and Berry phases (96 atoms): 75 s on 8 vCPUs (AMD EPYC 9755)."]}